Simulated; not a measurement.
{"formula": "Co3Sb(PO4)4", "space_group": "Pm", "property": "band gap", "method": {"name": "HSE06, without phonons or spin–orbit coupling, but for the values that name the coupling", "program": "dft", "known_error": "In our tests on 44 magnetic insulators of 3d metals, HSE06 missed the measured gap, mostly an edge of absorption, by 0.7 eV on average, and was usually too wide."}, "notes": ["Whether the gap is direct is judged in the zone of the magnetic cell, which is twice as large as the crystal's primitive cell and folds its bands.", "That is with the moments along c, and is only an estimate, since a magnet's band edges may be other states in the two methods.", "The remaining notes are on the crystal's structure and ground state.", "r²SCAN+U can choose the wrong magnetic order, or give one to a crystal that really has none."], "values": {"band_gap_eV": 1.93, "gap_type": "direct", "least_direct_gap_eV": 1.93, "band_gap_with_spin_orbit_eV": 1.9, "sizes_of_the_largest_moments_within_atomic_spheres_μB": {"Co": 3.06, "O": 0.15}}, "structure": {"cell": {"a": 4.833, "b": 5.827, "c": 9.785, "beta": 89.81}, "sites": [["Co", "1a", 0, 0, 0], ["Co", "1a", 0.363, 0, 0.4857], ["Co", "1b", 0.5182, 0.5, 0.03], ["Sb", "1b", 0.8784, 0.5, 0.5523], ["P", "1a", 0.5626, 0, 0.171], ["P", "1a", 0.8409, 0, 0.6874], ["P", "1b", 0.0597, 0.5, 0.8595], ["P", "1b", 0.3063, 0.5, 0.3576], ["O", "1a", 0.1424, 0, 0.655], ["O", "1a", 0.2509, 0, 0.1418], ["O", "1a", 0.5991, 0, 0.325], ["O", "1a", 0.7644, 0, 0.835], ["O", "1b", 0.1434, 0.5, 0.699], ["O", "1b", 0.2812, 0.5, 0.2085], ["O", "1b", 0.6141, 0.5, 0.4016], ["O", "1b", 0.7493, 0.5, 0.8599], ["O", "2c", 0.1449, 0.3005, 0.4353], ["O", "2c", 0.1982, 0.2901, 0.9246], ["O", "2c", 0.7111, 0.2053, 0.1008], ["O", "2c", 0.6901, 0.2091, 0.6089]], "relaxed_in": "r²SCAN+U (U = 2.3 eV on Co)", "starting_structure": "a calculated one from the Materials Project"}, "ground_state": {"method": "r²SCAN+U", "program": "dft", "energy_above_hull_meV_per_atom": 78, "band_gap_eV": 0.96, "band_gap_with_spin_orbit_eV": 0.93, "magnetic_order": "antiferromagnetic", "kind_of_order_is_decided_in_this_method": false}, "notes_on_the_results": {"notes": ["The gap with spin–orbit coupling is HSE06's, less the 0.03 eV that the coupling takes from the gap in r²SCAN+U on this structure."]}, "run_times": {"this_property": ["HSE06 single point with band energies (48 atoms, 18 k-points, bands at 7 k-points, spin-polarised): 3.2 min on 32 vCPUs (AMD EPYC)."]}}